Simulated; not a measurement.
{"film": "amorphous In–Ga–Zn oxide (In:Ga:Zn = 3:1:2)", "defect": "one H in an oxygen vacancy", "method": "Plane-wave PAW DFT in VASP 6.6.1, with the potentials In_d, Ga_d_GW, Zn, O and H, at 450 eV, in a periodic amorphous cell of about 72 metal atoms, made self-consistent at the one k-point (¼, ¼, ¼). Each run begins with a rough one in PBEsol, which in a charged cell gives a BRMIX warning, as it starts from neutral atoms. Every run is a single point at a structure that r²SCAN relaxed in our DFT code, in a cell that a learned potential had quenched. A defect's structure is a minimum from a search about one site. It needn't be the lowest there, nor its charge the stable one. The cell has one defect for about 100 O, and a uniform background cancels any charge. Its O are matched to the perfect film's by the least movement, which also names any vacant site, and a distance from the defect is from the nearest of that site and its H. r²SCAN and LAK are meta-GGAs, and HSE06 is a screened hybrid. A quadrupole coupling, as NMR sees it, is C_Q = eQV_zz/h, where V_zz is the largest principal value in size of the electric field gradient at the nucleus, with the atoms at rest and no spin. η is that tensor's asymmetry, from 0 to 1, and near 1 the sign of C_Q means little. Q is 2.85783 for ²H, −25.58 for ¹⁷O, 772 for ¹¹⁵In, 107 for ⁷¹Ga and 122 for ⁶⁷Zn, in mb (Pyykkö, Mol. Phys. 116, 1328, 2018), the last good to 8%. The cores are frozen, so their polarisation is left out. The atoms described are any H, any hydroxyl's O, the nearest metal to any H on metal and, where electrons are trapped, the nearby metal or pair of metals whose spheres gain most s electrons in r²SCAN. Beside an H, those must also match the metals that hold the electrons in our DFT code. If that leaves no O or no metal, the most changed one is added, which is that within 4 Å whose 1s level the defect moves most, up or down. In, Ga and Zn count as bonded to O within 2.65, 2.35 and 2.5 Å, and to H within 2.45, 2.2 and 2.25, and H to O within 1.3.", "film's_making": "The film is modelled by 7 cubic, periodic and stoichiometric cells of 168 atoms, with no surface and no hydrogen of their own. A learned potential cooled each from a melt, at 10 K/ps from 1,900 to 700 K, at no pressure. 1 more of this film's cells was dropped for beginning to crystallise. r²SCAN relaxed the cells to zero pressure, though a cube keeps a shear stress of about 1 GPa, and aged them: it put a vacancy (neutral, and +2) or a proton at each O, or a hydride beside each metal atom, relaxed, undid that and relaxed again, and kept any form that was over 0.04 eV lower with no O–O or metal–metal bond. A wider search can still find lower ones. A sputtered or ALD film isn't made so, and its structure may differ.", "known_errors": "Against PySCF's r²SCAN with all electrons in 11 small molecules, the gradients at In, Ga and Zn were on average 10 to 12% too small with the usual potentials, and 2 to 4% with semicore ones, which free the next s and p shells. With either they were about 4% too small at O, and 3% too large at H. In four cells of amorphous InGaZnO₄, semicore potentials raised In's by 10%, Ga's by 9% and Zn's by 4%. No value here is corrected for that. In five defects' cells with the usual potentials, a cutoff of 600 eV or four k-points moved an element's in r²SCAN by under 1% on average. No larger cell was tried, and no second code has repeated a film.", "lab_check": "Against seven measured couplings of Zn, Ga and O in crystalline oxides and hydroxides, r²SCAN's median miss was 20%, which misses our bar of 15%, LAK's 20% and HSE06's 18%. r²SCAN's were 20 to 26% too small at three Ga, 43% at the one Zn, and up to 17% too large at three O. With semicore potentials, which we tried afterwards, its median miss was 18%. We found none at In or H, or in a film.", "series": "Quadrupole couplings: single H atoms in oxygen vacancies in amorphous In–Ga–Zn oxide (In:Ga:Zn = 3:1:2)", "cell": {"name": "cell 2, site 148", "atoms_with_no_defect": "In36 Ga12 Zn24 O96", "side_Å": 12.87, "film's_density_g/cm³": 6.19}, "charge": "+1", "hydrogen_is": "H on metal", "metals_about_the_vacant_site_in_the_perfect_film": "In2GaZn", "atoms_within_4_Å_of_the_defect_or_described_below,_by_their_numbers_in_this_cell,_xyz_in_Å": "the vacant site: 0.11 -0.12 0.15; H 167: 0.00 0.00 0.00; Zn 61: 1.47 1.00 -0.02; In 11: -0.80 -1.49 -0.99; In 19: -1.53 0.69 1.27; O 163: -1.53 -1.60 1.38; O 144: 2.58 -0.86 0.13; O 166: -0.90 0.13 -2.52; O 159: 0.29 2.60 -0.74; Ga 37: 1.74 -2.25 1.00; O 110: -0.17 0.73 2.84; O 120: -2.87 0.18 -0.35; O 165: 0.63 -2.96 -0.30; O 161: 2.24 1.19 -1.81; O 160: 2.46 1.30 1.62; O 119: 1.09 -1.85 2.64; In 7: 0.38 1.94 -2.76; Ga 43: -0.78 -2.00 3.00; O 107: -2.15 2.77 0.98; In 15: 1.89 0.11 3.37; Zn 69: -1.49 3.39 -0.82; O 91: -2.38 -2.92 -1.02", "nuclei": [{"nucleus": "²H of atom 167", "is": "an H on metal", "neighbours_(and_how_many_O_each_metal_has)": "Zn at 1.78 Å (4 O), In at 1.96 Å (5 O), In at 2.10 Å (5 O); nearest O at 2.61 and 2.68 Å", "C_Q_MHz": {"r²SCAN": 0.039, "LAK": -0.04, "HSE06": 0.041}, "η": {"r²SCAN": 1.0, "LAK": 0.99, "HSE06": 1.0}}, {"nucleus": "¹⁷O of atom 160", "is": "the most changed O within 4 Å", "neighbours_(and_how_many_O_each_metal_has)": "Zn at 1.94 Å (4 O), In at 2.16 Å (7 O), In at 2.20 Å (6 O), In at 2.20 Å (7 O)", "from_the_defect_Å": 3.12, "in_the_perfect_film": "Zn at 1.98 Å (4 O), In at 2.14 Å (6 O), In at 2.23 Å (6 O), In at 2.24 Å (6 O)", "moved_from_there_Å": 0.21, "in_the_perfect_film_in_r²SCAN": {"C_Q_MHz": 2.34, "η": 0.37}, "C_Q_MHz": {"r²SCAN": 1.23, "LAK": 1.16, "HSE06": 1.24}, "η": {"r²SCAN": 0.46, "LAK": 0.54, "HSE06": 0.35}}, {"nucleus": "⁶⁷Zn of atom 61", "is": "the nearest metal to an H on metal", "neighbours": "O at 1.94, 1.96, 2.11 and 2.18 Å; H at 1.78 Å; nearest metal Ga at 3.00 Å", "from_the_defect_Å": 1.77, "in_the_perfect_film": "O at 1.98, 1.98, 2.01 and 2.01 Å; nearest metal Ga at 2.93 Å", "moved_from_there_Å": 0.29, "in_the_perfect_film_in_r²SCAN": {"C_Q_MHz": -15.5, "η": 0.16}, "C_Q_MHz": {"r²SCAN": -19.1, "LAK": -19.4, "HSE06": -19.5}, "η": {"r²SCAN": 0.55, "LAK": 0.53, "HSE06": 0.53}}], "other_atoms_within_4_Å": {"columns": "the atom (and its neighbours), its distance from the defect in Å, C_Q in MHz in the perfect film in r²SCAN, the same here in r²SCAN, LAK and HSE06, and η here in r²SCAN", "rows": ["In 11 (5 O and 1 H, was 6 O) 1.96 -245 205 202 215 0.71", "In 19 (5 O and 1 H, was 6 O) 2.10 115 -200 -200 -212 0.57", "O 163 (In2GaZn, was InGaZn) 2.54 3.96 3.94 3.70 4.10 0.51", "O 144 (In2GaZn, was In2Ga) 2.58 4.61 2.96 2.80 3.10 0.30", "O 166 (In3Ga) 2.68 -3.25 3.62 3.43 3.79 0.62", "O 159 (In2Zn2) 2.71 -2.12 1.95 1.85 2.00 0.88", "Ga 37 (4 O) 2.81 12.7 -13.8 -14.0 -14.4 0.93", "O 110 (In3) 2.84 5.02 4.83 4.48 5.12 0.84", "O 120 (In2Ga, was In3Ga) 2.90 3.41 3.97 3.77 4.18 0.39", "O 165 (In2Ga) 2.92 -3.13 4.61 4.28 4.86 0.22", "O 161 (InGaZn2) 3.12 -3.10 -2.88 -2.83 -3.00 0.90", "O 119 (InGa2Zn) 3.18 -2.98 3.79 3.63 3.92 0.96", "In 7 (5 O) 3.40 -246 -268 -265 -284 0.57", "Ga 43 (4 O) 3.53 21.4 18.7 18.8 19.4 0.65", "O 107 (In2Zn2) 3.64 2.52 2.50 2.38 2.63 0.85", "In 15 (6 O) 3.69 101 98 96 104 0.20", "Zn 69 (4 O) 3.79 -19.3 -18.5 -18.8 -19.3 0.51", "O 91 (InGaZn2) 3.90 -2.23 -2.48 -2.45 -2.61 0.16"]}, "run_times": ["r²SCAN ground state, with core levels and field gradients, in VASP, 2 runs (168 atoms): 549 to 684 s each on 16 vCPUs (AMD EPYC, Intel Xeon).", "LAK ground state, with core levels and field gradients, in VASP (168 atoms): 788 s on 16 vCPUs (Intel Xeon).", "HSE06 ground state, with core levels and field gradients, in VASP (168 atoms): 3,571 s on 16 vCPUs (AMD EPYC)."]}